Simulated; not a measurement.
{"formula": "Sr2La4As3N2", "space_group": "I4/mmm", "property": "Bader charges", "method": {"name": "r²SCAN+rVV10, with Bader's analysis of the density", "program": "our DFT code", "known_error": "In our tests on over 100 crystals, our DFT code's and VASP's mean charges of an element differed by 0.01 e in the median, and by about 0.3 e at most, in perchlorates, where our DFT code's match a calculation with all the electrons."}, "notes": ["Sites are numbered by element in the order of the structure's list, and are given only where an element's atoms differ by 0.05 e or more.", "A Bader charge is not an oxidation state: in a salt it's usually smaller, and in an alloy it also counts how the atoms share the space.", "Our own script averages the atoms' charges, and gives any maximum of the density on a bond between two like atoms of a non-metal or metalloid to those atoms.", "Electrons between the atoms, as in an electride, count as an atom's unless the density has a maximum there."], "structure": {"cell": {"a": 4.864, "c": 24.868}, "sites": [["Sr", "4e", 0, 0, 0.2995], ["La", "8g", 0, 0.5, 0.0834], ["As", "2a", 0, 0, 0], ["As", "4e", 0, 0, 0.172], ["N", "4e", 0, 0, 0.4007]], "relaxed_in": "r²SCAN+rVV10", "starting_structure": "a calculated one from the Alexandria database"}, "values": {"mean_charges_e": {"Sr": 1.44, "La": 1.6, "As": -1.89, "N": -1.79}, "charges_of_unlike_sites_e": {"As1": -1.84, "As2": -1.92}, "mean_basin_volumes_Å3": {"Sr": 21.7, "La": 22.2, "As": 42.3, "N": 17.5}}, "ground_state": {"method": "r²SCAN+rVV10", "program": "our DFT code", "energy_above_hull_meV_per_atom": 70, "magnetic_order": "none"}, "run_times": {"this_property": ["Our DFT code, r²SCAN+rVV10 single point with Bader charges (11 atoms, 288 k-points): 39 s on 4 vCPUs (AMD EPYC)."]}}